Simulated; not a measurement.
{"formula": "RbNp2F7", "space_group": "Cmmm", "property": "magnetic ground state among collinear orders", "method": {"name": "r²SCAN", "program": "dft", "known_error": "On compounds of Ce, Yb and the actinides in our tests, it told rightly whether a magnet has a net moment or is an antiferromagnet in 29 of 41, and gave moments to 30 of 43 that have no magnetic order."}, "notes": ["The moments are spins alone, and a site's is that within a sphere whose radius is about 0.4 of its atom's shortest bond.", "The values with spin–orbit coupling rest on a further run, with no atom moved and the spins started along c. All the others leave it out. A small change in an actinide's spin doesn't show that the coupling matters little.", "A partly filled 5f shell has several states in r²SCAN, and a calculation can end in one that is up to 0.1 eV per atom above the lowest, with another gap and another ranking of the magnetic orders.", "The moments on neptunium are the spins alone, without the orbital moment, which opposes the spin and is usually as large or larger. The real moments on neptunium, and their order, may be quite different, or they may vanish.", "r²SCAN puts the filled 5f levels of neptunium too high and the empty ones too low, so the real gap may be much wider than r²SCAN's, as it was by 1.5 to 2 eV in our tests of three dioxides.", "With spin–orbit coupling a gap in r²SCAN is usually too narrow, so it needn't be nearer the real one than the gap without."], "caution": "Some of these results are doubtful; see the notes after them.", "structure": {"cell": {"a": 7.396, "b": 11.953, "c": 4.557}, "sites": [["Rb", "2a", 0, 0, 0], ["Np", "4j", 0, 0.3065, 0.5], ["F", "2c", 0.5, 0, 0.5], ["F", "4i", 0, 0.2689, 0], ["F", "8q", 0.1902, 0.1431, 0.5]], "relaxed_in": "r²SCAN", "starting_structure": "a calculated one from the Alexandria database"}, "values": {"magnetic_order": "antiferromagnetic", "kind_of_order_is_decided_in_this_method": true, "net_moment_μB_per_formula_unit": 0.0, "site_moments_μB": {"Np": [3.42, -3.42]}, "with_spin_orbit": {"sizes_of_spin_moments_μB": {"Np": 3.28}}, "without_it_on_the_same_k_points": {"sizes_of_spin_moments_μB": {"Np": 3.42}}, "list_of_orders_from_another_structure_or_filling": [{"order": "spins opposed in half of the Np–Np pairs at 3.94 Å, none at 4.56 Å, all at 4.62 Å, all at 7.36 Å and all at 7.39 Å", "energy_meV_per_magnetic_atom": -197}, {"order": "spins opposed in half of the Np–Np pairs at 3.94 Å, none at 4.56 Å, all at 4.62 Å, none at 7.36 Å and all at 7.39 Å", "energy_meV_per_magnetic_atom": -197}, {"order": "spins opposed in half of the Np–Np pairs at 3.94 Å, all at 4.56 Å, all at 4.62 Å, none at 7.36 Å and all at 7.39 Å", "energy_meV_per_magnetic_atom": -195}, {"order": "spins opposed in half of the Np–Np pairs at 3.94 Å, none at 4.56 Å, none at 4.62 Å, all at 7.36 Å and all at 7.39 Å", "energy_meV_per_magnetic_atom": -195}, {"order": "the ground state's order (spins opposed in all of the Np–Np pairs at 3.94 Å, none at 4.56 Å, all at 4.62 Å, all at 7.36 Å and none at 7.39 Å)", "energy_meV_per_magnetic_atom": -1.7}, {"order": "parallel spins", "energy_meV_per_magnetic_atom": 0}]}, "ground_state": {"method": "r²SCAN", "program": "dft", "energy_above_hull_meV_per_atom": 128}, "notes_on_the_results": {"notes": ["By their coarse meshes of k-points, the list's energies can be several meV off.", "Spins are opposed in all of the Np–Np pairs at 3.94 Å and in none at 4.56 Å. The spins form alternating (110) layers, 2.4 to 3.9 Å apart. The pairs that F bridges at over 140° are Np–F–Np at 4.56 Å (158°), all parallel; and Np–F–Np at 4.62 Å (180°), all opposed.", "This is the lowest state found from 13 collinear starts. The list's distances and energies, per Np, are from rougher runs with fewer k-points, on the structure to which parallel spins first relaxed. With the two compared states relaxed and with the full k-points, this state lies 2.4 meV per Np below parallel spins. The order that is lowest in the list ends 1.4 meV per Np above this one. The list leaves out further states, from −193 up.", "Parallel spins gain 199 meV per Np by a distortion that changes the crystal's symmetry, to which an opposed order led, and the comparison allows for that. Much of that gain may come from another filling of the f orbitals, and not from the atoms' moves.", "A distortion to a lower symmetry strains the crystal by up to 0.7% and shifts atoms by up to 0.08 Å, which is averaged out in the structure that is given.", "The list is from before parallel spins gained 199 meV per Np, so its differences hold much of that gain, and aren't couplings of the spins."]}}